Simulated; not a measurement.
{"formula": "BaTm2Se4", "space_group": "Pnma", "property": "electric field gradients and quadrupole couplings", "method": {"name": "r²SCAN+rVV10", "program": "our DFT code", "known_error": "In our tests on 74 crystals, 83 quadrupole couplings of various elements lay typically 10% from the measured ones, and within 25% four times in five, though small ones can be far off."}, "notes": ["The gradients are for atoms at rest. Vzz is the tensor's principal value of largest size. A coupling is the size of eQVzz/h, for the isotope's tabulated quadrupole moment Q (Stone, IAEA, INDC(NDS)-0833, 2021). A site's number counts its element's sites in the structure's order.", "Any hyperfine field from the 4f moments of Tm is left out.", "The remaining notes are on the crystal's structure and ground state.", "Tm is calculated as trivalent, with its 4f electrons held in the core, so their moment and levels are left out. Its PAW file is pslibrary's, regenerated with an added f projector that was set by agreement with VASP.", "Tm's empty 4f level may really lie below the conduction band, and narrow the gap.", "The gap in r²SCAN+rVV10 is typically 20 to 30% too narrow, by our tests."], "caution": "Some of these results are doubtful; see the notes after them.", "values": {"sites": {"Ba": {"Vzz_1e21_V_per_m2": 3.51, "asymmetry": 0.5, "Vzz_axis": "along b", "isotope": "137Ba", "quadrupole_coupling_size_MHz": 20.0, "highest_NQR_line_MHz": 10.4}, "Tm1": {"Vzz_1e21_V_per_m2": null}, "Tm2": {"Vzz_1e21_V_per_m2": null}, "Se1": {"Vzz_1e21_V_per_m2": -2.79, "asymmetry": 0.83}, "Se2": {"Vzz_1e21_V_per_m2": -1.8, "asymmetry": 0.22}, "Se3": {"Vzz_1e21_V_per_m2": -3.0, "asymmetry": 0.05}, "Se4": {"Vzz_1e21_V_per_m2": -3.17, "asymmetry": 0.41}}}, "structure": {"cell": {"a": 12.638, "b": 4.119, "c": 14.912}, "sites": [["Ba", "4c", 0.2402, 0.25, 0.1654], ["Tm", "4c", 0.0628, 0.25, 0.3914], ["Tm", "4c", 0.0795, 0.25, 0.9007], ["Se", "4c", 0.0854, 0.25, 0.5763], ["Se", "4c", 0.2942, 0.25, 0.841], ["Se", "4c", 0.3755, 0.25, 0.525], ["Se", "4c", 0.4752, 0.25, 0.2833]], "relaxed_in": "r²SCAN+rVV10", "starting_structure": "a measured one from the Crystallography Open Database"}, "ground_state": {"method": "r²SCAN+rVV10", "program": "our DFT code", "energy_above_hull_meV_per_atom": 0, "magnetic_order_without_4f_moments": "none"}, "notes_on_the_results": {"notes": ["In 10²¹ V/m², Vzz comes out as +3.59 (asymmetry 0.81) at Tm1 and −1.29 (asymmetry 0.39) at Tm2. That isn't given as a value, since the 4f electrons are frozen as a round shell, which leaves out their own gradient.", "Where the asymmetry is near 1, Vzz's sign and axis say little."]}, "run_times": {"this_property": ["Our DFT code, r²SCAN+rVV10 single point with electric field gradients (28 atoms, 60 k-points): 23 s on 16 vCPUs (AMD EPYC)."]}}